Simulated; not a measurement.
{"formula": "Cs3Mo2Br9", "space_group": "P6_3/mmc", "property": "band gap and magnetic moments under pressure", "method": {"name": "r²SCAN+U+rVV10 (U = 2.7 eV on Mo), from cells of slightly less and more volume with the shape and atoms relaxed, at 0 K", "program": "dft", "known_error": "In our tests of r²SCAN on nine mostly stiff crystals without moments, the gap's dE/d ln V was on average 1.0 eV from the measured one and its dE/dP 7 meV per GPa, though a soft crystal's error per GPa can be many times that, and those tests say nothing of a magnet's slopes."}, "notes": ["The remaining notes are on the crystal's structure and ground state.", "r²SCAN+U+rVV10 can choose the wrong magnetic order, or give one to a crystal that really has none."], "caution": "The crystal's structure or ground state is in some doubt; see the notes after the results.", "structure": {"cell": {"a": 7.562, "c": 18.949}, "sites": [["Cs", "2b", 0, 0, 0.25], ["Cs", "4f", "1/3", "2/3", 0.0732], ["Mo", "4f", "1/3", "2/3", 0.6621], ["Br", "6h", 0.5046, 0.0092, 0.25], ["Br", "12k", 0.17, 0.34, 0.5878]], "relaxed_in": "r²SCAN+U+rVV10 (U = 2.7 eV on Mo)", "starting_structure": "a measured one from the Crystallography Open Database"}, "values": {"gap_slope_with_pressure_meV_per_GPa": -74.8, "gap_slope_with_log_volume_eV": 1.15, "least_direct_gap_slope_with_log_volume_eV": 1.15, "log_moment_slope_with_log_volume": 0.09, "hydrostatic_bulk_modulus_GPa": 15.3}, "ground_state": {"method": "r²SCAN+U+rVV10", "program": "dft", "energy_above_hull_meV_per_atom": 0, "band_gap_eV": 3.06, "magnetic_order": "antiferromagnetic"}, "notes_on_the_results": {"notes": ["With 2% less and more volume (steps of 0.02 in ln V), and the shape and atoms relaxed, in the same magnetic order, the pressure changes by +0.33 and −0.28 GPa, which is a bulk modulus of 15.3 GPa. Each 1% of volume changes a by 0.30% and c by 0.39%.", "The r²SCAN+U+rVV10 gap changes by −23 meV when squeezed and by +23 meV when stretched, so dE/d ln V is 1.15 eV and dE/dP is −74.8 meV per GPa.", "The gap stays direct, so the least direct gap has nearly the same slope.", "The integral of the spin density's size, which is 0.47 μB per atom, changes by −0.19% when squeezed and by +0.17% when stretched, so d ln m/d ln V is 0.09.", "The remaining notes are on the crystal's structure and ground state.", "A U works against bonds between atoms of Mo or W, and favours moments in their place. In this crystal, atoms of Mo or W have moments, and their polyhedra share edges or faces. Not all such neighbours really bond. But if these do, their moments, their couplings and the gap may be false, and a form with shorter bonds may be more stable.", "The gap in r²SCAN+U+rVV10 may be too narrow, but a U on Mo or W can also open a gap in a crystal that is really a metal."]}, "run_times": {"this_property": ["r²SCAN+U+rVV10 relaxation in a fixed cell, 6 runs (56 atoms, 30 k-points, spin-polarised): from 85 s (3 steps) to 2.5 min (5 steps) on 16 vCPUs (AMD EPYC), summing to 12 min.", "r²SCAN+U+rVV10 single point with band energies, 3 runs (56 atoms, 30 k-points, bands at 23 k-points, spin-polarised): 93 s to 1.7 min each on 16 vCPUs (AMD EPYC), summing to 4.8 min.", "Together these used 4.4 vCPU-hours."]}}